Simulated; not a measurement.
{"formula": "TiVMoAl", "space_group": "F-43m", "property": "optical response and colour of a metal", "method": {"name": "r²SCAN", "program": "dft", "known_error": "In our tests on 21 metals, its reflectance near 633 nm missed the measured one by 4 percentage points in the median, but by 19 to 28 in copper, TiN and AuAl₂, and in an earlier test by 38 in VN."}, "notes": ["The spectrum is that of independent particles, without local fields or spin–orbit coupling. The free electrons' damping isn't calculated, but taken as 0.1 eV. The transitions between bands are smeared by 0.1 eV, and their lifetimes, which would smooth peaks and dips, are left out.", "A reflectance is a flat surface's at normal incidence, and the colour is that of its mirror reflection in daylight. They and ε are means over polarisations. The film is free-standing and has that mean ε, and the sunlight is AM1.5G. The sphere is far smaller than the wavelength, and a value for a range is a mean over photon energy. The dip is the lowest clear local minimum from 390 to 750 nm, and its place is only rough.", "These are the figures of the magnetic order that is given, and can change much with that order. The plasma energy and colour can be far off if the moments are false.", "The lowest plasmon is taken as the first energy at which ε₁ rises through zero with an ε₂ under 2, or under 5 if that zero is sharp. The strongest peak of energy loss can lie far higher. Over 8 eV ε₁ often grazes zero, so the plasmon can be many eV wide, and another zero could have counted. Its energy hasn't been tested against measurement.", "The remaining notes are on the crystal's structure and ground state.", "r²SCAN can give a metal moments that are too large, or that the real one lacks, and can choose the wrong order."], "structure": {"cell": {"a": 6.231}, "sites": [["Ti", "4a", 0, 0, 0], ["V", "4b", 0.5, 0.5, 0.5], ["Mo", "4c", 0.25, 0.25, 0.25], ["Al", "4d", 0.75, 0.75, 0.75]], "relaxed_in": "r²SCAN", "starting_structure": "a calculated one from the Alexandria database"}, "values": {"unscreened_plasma_energy_of_free_electrons_eV": 2.52, "lowest_plasmon_eV": 17.48, "interband_onset_eV": null, "reflectance_percent": {"450 nm": 54, "550 nm": 51, "633 nm": 54, "650 nm": 55}, "permittivity_at_633_nm": {"ε1": 5.1, "ε2": 25}, "dip_in_reflectance": {"wavelength_nm": 560, "reflectance_percent": 51}, "interband_ε2": {"0.5 eV": 38, "0.75 eV": 61, "1 eV": 49, "1.25 eV": 41, "1.5 eV": 38, "2 eV": 24, "3 eV": 25, "5 eV": 10}, "colour_CIELAB": {"L*": 78, "a*": 0, "b*": -2, "C*": 2}, "sunlight_absorbed_by_an_opaque_piece_percent": 41, "daylight_through_a_10_nm_film_percent": 18, "absorption_of_a_small_sphere_in_water_um2_per_um3": {"400 to 700 nm": 9.4, "700 to 1350 nm": 3.6}, "mean_interband_ε2_from_800_to_2500_nm": 47}, "ground_state": {"method": "r²SCAN", "program": "dft", "energy_above_hull_meV_per_atom": 28, "magnetic_order": "ferrimagnetic"}, "notes_on_the_results": {"notes": ["The mean ε₁ first rises through zero at 0.27 eV, but with an ε₂ of 45 that is too damped to count as a plasmon. The lowest zero that is sharp, or has little loss, is the plasmon at 17.48 eV.", "Up to 8 eV, the mean ε₂ of the transitions between bands has a local peak of 62 at 0.8 eV. It is already over 1 at 0.3 eV, the lowest energy that is looked at, so no onset is given. A clear window, in which it stays under 1 just above the plasmon, is looked for only where the plasmon lies under 5 eV.", "The absorption of a small sphere of it in water has no strong, clear peak between 0.5 and 5 eV, but rises to 52 μm² per μm³ by 5 eV. The sphere's plasmon needs ε₁ near −3.5 and a small ε₂."]}, "run_times": {"this_property": ["r²SCAN single point with independent-particle optics (4 atoms, 15×15×15 k-mesh, 57 bands, k·p interpolation between the k-points, spin-polarised): 77 s on 4 vCPUs (AMD EPYC)."]}}